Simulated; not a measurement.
{"formula": "Cs8Au3I4", "space_group": "C2/m", "property": "Bader charges", "method": {"name": "r²SCAN+rVV10, with Bader's analysis of the density", "program": "our DFT code", "known_error": "In our tests on over 100 crystals, our DFT code's and VASP's mean charges of an element differed by 0.01 e in the median, and by about 0.3 e at most, in perchlorates, where our DFT code's match a calculation with all the electrons."}, "notes": ["Sites are numbered by element in the order of the structure's list, and are given only where an element's atoms differ by 0.05 e or more.", "A Bader charge is not an oxidation state: in a salt it's usually smaller, and in an alloy it also counts how the atoms share the space.", "Our own script averages the atoms' charges, and gives any maximum of the density on a bond between two like atoms of a non-metal or metalloid to those atoms.", "The values leave out spin–orbit coupling.", "The remaining notes are on the crystal's structure and ground state.", "r²SCAN+rVV10 can choose the wrong magnetic order, or give one to a crystal that really has none."], "caution": "The crystal's structure or ground state is in some doubt; see the notes after the results.", "structure": {"cell": {"a": 14.95, "b": 14.935, "c": 10.498, "beta": 134.66}, "sites": [["Cs", "4g", 0, 0.243, 0], ["Cs", "4h", 0, 0.2459, 0.5], ["Cs", "4i", 0.2414, 0, 0.489], ["Cs", "4i", 0.2391, 0, 0.991], ["Au", "2a", 0, 0, 0], ["Au", "4f", 0.25, 0.25, 0.5], ["I", "2b", 0, 0.5, 0], ["I", "2d", 0, 0.5, 0.5], ["I", "4e", 0.25, 0.25, 0]], "relaxed_in": "r²SCAN+rVV10", "starting_structure": "a calculated one from the Alexandria database"}, "values": {"mean_charges_e": {"Cs": 0.76, "Au": -0.83, "I": -0.81}, "charges_of_unlike_sites_e": {"Cs1": 0.8, "Cs2": 0.75, "Cs3": 0.74, "Cs4": 0.75}, "mean_basin_volumes_Å3": {"Cs": 45.7, "Au": 56.6, "I": 62.6}, "electrons_outside_the_atoms_per_formula_unit": 0.35}, "ground_state": {"method": "r²SCAN+rVV10", "program": "our DFT code", "energy_above_hull_meV_per_atom": 91, "magnetic_order": "ferromagnetic", "kind_of_order_is_decided_in_this_method": false}, "notes_on_the_results": {"notes": ["The density has maxima away from the nuclei, whose 0.35 electrons per formula unit belong to no atom.", "The basins leave out 6% of the cell, where the density is under 0.001 electrons per bohr³ or belongs to no atom.", "The remaining notes are on the crystal's structure and ground state.", "The magnetic order is undecided, since a rougher run with opposed spins, which are slight within the atomic spheres, ended near or below parallel spins and wasn't followed up.", "In r²SCAN+rVV10, a gap as narrow as this crystal's is often half the real one, or less."]}, "run_times": {"this_property": ["Our DFT code, r²SCAN+rVV10 single point with Bader charges (15 atoms, 48 k-points, spin-polarised): 37 s on 16 vCPUs (AMD EPYC)."]}}